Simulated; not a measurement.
{"formula": "Tl2RhF8", "space_group": "C2/m", "property": "electric field gradients and quadrupole couplings", "method": {"name": "r²SCAN", "program": "dft", "known_error": "In our tests on 74 crystals, 83 quadrupole couplings of various elements lay typically 10% from the measured ones, and within 25% four times in five, though small ones can be far off."}, "notes": ["The gradients are for atoms at rest. Vzz is the tensor's principal value of largest size. A site's number counts its element's sites in the structure's order.", "Spin–orbit coupling is left out, which can move the gradients at and beside Tl. In our tests it moved some heavy elements' by next to nothing, and Bi's in Bi₂Se₃ by over half.", "We haven't compared a gradient at Tl with measurement, so the known error doesn't cover it."], "caution": "Some of these results are doubtful; see the notes after them.", "structure": {"cell": {"a": 9.56, "b": 7.289, "c": 4.619, "beta": 109.17}, "sites": [["Tl", "4i", 0.3346, 0, 0.6368], ["Rh", "2a", 0, 0, 0], ["F", "4i", 0.1207, 0, 0.7307], ["F", "4i", 0.4143, 0, 0.1966], ["F", "8j", 0.1438, 0.1806, 0.251]], "relaxed_in": "r²SCAN", "starting_structure": "a calculated one from the Alexandria database"}, "values": {"sites": {"Tl": {"Vzz_1e21_V_per_m2": -14.2, "asymmetry": 0.45}, "Rh": {"Vzz_1e21_V_per_m2": -9.56, "asymmetry": 0.5}, "F1": {"Vzz_1e21_V_per_m2": 20.0, "asymmetry": 0.1, "Vzz_axis": "towards a neighbouring Rh"}, "F2": {"Vzz_1e21_V_per_m2": -10.1, "asymmetry": 0.19, "Vzz_axis": "along b"}, "F3": {"Vzz_1e21_V_per_m2": 13.3, "asymmetry": 0.93, "Vzz_axis": "towards a neighbouring Rh"}}}, "ground_state": {"method": "r²SCAN", "program": "dft", "energy_above_hull_meV_per_atom": 70, "magnetic_order": "none"}, "notes_on_the_results": {"notes": ["By Löwdin's projections, F1's p orbital along the axis of Vzz holds 1.67 electrons, and the two across it 1.95 each on average; F2's p orbital along the axis of Vzz holds 1.96 electrons, and the two across it 1.79 each on average; F3's p orbital along the axis of Vzz holds 1.72 electrons, and the two across it 1.91 each on average. These counts move charge from anions to cations, so they compare only between sites with like neighbours, and to about 0.03 electron. In our tests such counts followed large changes of a gradient, but not always those of about 10%.", "At Tl and Rh, a coarser mesh of k-points may change the gradient by up to a quarter, or by 0.04 × 10²¹ V/m² where it is small.", "Where the asymmetry is near 1, Vzz's sign and axis say little.", "The remaining notes are on the crystal's structure and ground state.", "In our runs, under 1% of the halogen-rich crystals that began from a measured structure were metals without moments. So the real crystal may distort, split its valences or take moments, and have a gap, though HSE06 seldom opened one in such a metal's own structure."]}, "run_times": {"this_property": ["r²SCAN single point with electric field gradients, 2 runs (11 atoms): 12 s (660 k-points) and 28 s (1,344 k-points) on 16 vCPUs (Intel Xeon).", "r²SCAN single point (11 atoms, 660 k-points): 17 s on 16 vCPUs (Intel Xeon).", "Together these used 15 vCPU-minutes."]}}